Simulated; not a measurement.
{"formula": "NiSiAsP2", "space_group": "Cm", "property": "orbital make-up of the electronic states", "method": {"name": "r²SCAN, with Löwdin's projections of the states", "program": "our DFT code", "known_error": "In our tests on 61 crystals, our DFT code and VASP agreed within 0.05 eV on a centre and 1 point on a share nine times in ten, but another choice of orbitals often changes a share by 10 to 60% of itself, and typically moves a centre by 0.1 eV, or by 0.3 for an early metal's d and 0.7 for a metal's p."}, "notes": ["Our DFT code projects the states on free atoms' orbitals, made orthogonal by Löwdin's method, and our own script averages over energy, so counts and shares are approximate.", "A shell's centre is the mean energy of the middle 80% of its filled states, over all its element's atoms, and its marks are the means around their 10% and 90% points. Its count includes its share of the bonds, so a formally empty shell has one too.", "Energies are from the Fermi level, and states are counted down to −12 eV, or −17 for Si 3p, As 4s, As 4p and P 3p. A shell may have gaps between its marks, so its centre is a mean and needn't be a level. Weight in a distant band can pull a mark far out, and the centre too.", "Densities of states are of both spins, and are converged to about 5%, except beside narrow peaks and in dips. Those at the Fermi level are averaged over about 0.1 eV, so beside a steep edge they take in its tail.", "The rest of the states lies in shells that aren't named, such as most elements' outer s, or in no orbital, as between the atoms. Most metals' empty p shells aren't projected on, so their neighbours' counts and shares take in part of that weight."], "values": {"filled_shells": {"Ni 3d": {"electrons_per_atom": 8.8, "centre_eV": -3.23, "lower_mark_eV": -4.9, "upper_mark_eV": -1.9}, "Si 3p": {"electrons_per_atom": 2.6, "centre_eV": -5.27, "lower_mark_eV": null, "upper_mark_eV": -2.1}, "As 4s": {"electrons_per_atom": 1.7, "centre_eV": -11.54, "lower_mark_eV": -14.5, "upper_mark_eV": -4.9}, "As 4p": {"electrons_per_atom": 3.4, "centre_eV": -4.41, "lower_mark_eV": -9.1, "upper_mark_eV": -1.6}, "P 3p": {"electrons_per_atom": 3.5, "centre_eV": -4.94, "lower_mark_eV": -9.8, "upper_mark_eV": -2.0}}, "states_at_the_fermi_level_per_eV_per_atom": 0.3, "mean_states_per_eV_per_atom_in_ranges_from_the_fermi_level": {"−1.5 to 0 eV": 0.2, "−0.3 to 0 eV": 0.26, "0 to 0.3 eV": 0.35, "0 to 1.5 eV": 0.41}, "shares_at_the_fermi_level_percent": {"Ni 3d": 35, "P 3p": 21, "As 4p": 14, "Si 3p": 8, "As 4s": 5, "the rest": 18}, "states_at_the_fermi_level_per_eV_per_atom_of_its_element": {"Ni 3d": 0.53, "Si 3p": 0.11, "As 4s": 0.074, "As 4p": 0.21, "P 3p": 0.16}}, "structure": {"cell": {"a": 10.028, "b": 3.595, "c": 4.828, "beta": 110.58}, "sites": [["Ni", "2a", 0, 0, 0], ["Si", "2a", 0.2181, 0, 0.3515], ["As", "2a", 0.4381, 0, 0.2663], ["P", "2a", 0.5679, 0, 0.7799], ["P", "2a", 0.7692, 0, 0.6754]], "relaxed_in": "r²SCAN", "starting_structure": "a calculated one from the Alexandria database"}, "ground_state": {"method": "r²SCAN", "program": "our DFT code", "energy_above_hull_meV_per_atom": 80, "magnetic_order": "none"}, "notes_on_the_results": {"notes": ["Part of Si 3p lies far down, among the s bands, which pull its lower mark down to −12.4 eV, so that isn't given as a value.", "Within 1.5 eV of the Fermi level the density of states, per eV and atom and averaged over about 0.1 eV, is highest (0.53) at +1.25 eV. Within 1.5 eV of the Fermi level it is lowest (0.14) at −1.15 eV."]}, "run_times": {"this_property": ["Our DFT code, r²SCAN single point with density of states (5 atoms, 968 k-points, 6,000-point k-mesh for the density of states): 26 s on 16 vCPUs (AMD EPYC)."]}}